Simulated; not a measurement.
{"formula": "MgTiIrAl", "space_group": "F-43m", "property": "surface energy and band edges", "of": {"face": "(1 0 0)", "terminations": ["TiAl, with MgIr at 1.55 Å beneath it as cut", "MgIr, with TiAl at 1.55 Å beneath it as cut"]}, "method": {"name": "r²SCAN on a slab, with HSE06 for the band edges that are marked so", "program": "dft", "known_error": "We haven't tested such a face's values against measurement."}, "notes": ["The surface stress is rough: in our test on one face of a metal, it went from 0.8 to 1.9 N/m with the mesh and the thickness.", "The cut breaks 10.4 Ir–Al (2.69 Å), 10.4 Mg–Al (2.69 Å), 10.4 Mg–Ir (3.11 Å), 10.4 Mg–Ti (2.69 Å), 10.4 Ti–Al (3.11 Å) and 10.4 Ti–Ir (2.69 Å) bonds per nm², for the two new faces together.", "The slab's two sides differ, so its energy and stress are their means, and any pair of numbers is in the order of the terminations.", "The slab is bare and stoichiometric. A learned potential (PET-OMat) chose its cut and starting positions, from which r²SCAN relaxed it, with its middle held. A reconstruction may have been missed.", "The values leave out spin–orbit coupling.", "The remaining notes are on the crystal's structure and ground state.", "In an intermetallic compound, boride, carbide or silicide of a transition metal, the gap in r²SCAN can be too wide as well as too narrow."], "caution": "Some of these results are doubtful; see the notes after them.", "values": {"mean_surface_energy_J_per_m2": 2.08, "ionisation_energy_eV": null, "electron_affinity_eV": null, "mean_tensile_surface_stress_averaged_over_directions_N_per_m": 4.2, "outer_atoms_move_out_from_slab_middle_A": [{"Ti": 0.02, "Al": 0.03}, {"Mg": 0.47, "Ir": -0.24}]}, "structure": {"cell": {"a": 6.215}, "sites": [["Mg", "4a", 0, 0, 0], ["Ti", "4c", 0.25, 0.25, 0.25], ["Ir", "4b", 0.5, 0.5, 0.5], ["Al", "4d", 0.75, 0.75, 0.75]], "relaxed_in": "r²SCAN", "starting_structure": "a calculated one from the Open Quantum Materials Database", "slab": {"atoms": 28, "thickness_A": 21.8, "surface_cell": {"a": 4.39, "b": 4.39, "gamma": 90.0}}}, "ground_state": {"method": "r²SCAN", "program": "dft", "energy_above_hull_meV_per_atom": 7, "magnetic_order": "none"}, "notes_on_the_results": {"notes": ["Once relaxed, the slab seems to have an electric field inside, which tilts its levels from one face to the other. So its levels are unreliable, and aren't given as values.", "The slab has no gap, because its faces have states of their own or charge passes between them. Moments or a larger reconstruction could open a gap and lower the energy.", "Another cut of this face gives 1.96 J/m².", "Another cut of this face gives 1.93 J/m², as the mean of its two sides."]}, "run_times": {"this_property": ["The learned potential PET-OMat, first guess at the structure, which DFT may not use (4 atoms): 13 s on 4 vCPUs (AMD EPYC).", "The learned potential PET-OMat, screening and relaxations of candidate slabs, 3 runs (at most 128 atoms): from 29 s (1 face) to 1.7 min (8 faces) on 16 vCPUs (AMD EPYC), summing to 3.0 min.", "r²SCAN relaxation in a fixed cell, 16 runs (cell with vacuum): from 14 s (16 atoms, 81 k-points, 3 steps) to 2.2 min (56 atoms, 45 k-points, 6 steps) on 16 vCPUs (AMD EPYC), summing to 14 min.", "r²SCAN relaxation in a fixed cell, 2 runs (16 k-points, cell with vacuum): 18 s (16 atoms, 6 steps) and 31 s (20 atoms, 5 steps) on 4 vCPUs (AMD EPYC).", "r²SCAN single point, 21 runs: from 17 s (40 atoms, 15 k-points, cell with vacuum) to 1.9 min (56 atoms, 91 k-points, cell with vacuum) on 16 vCPUs (AMD EPYC), summing to 18 min.", "r²SCAN single point, 15 runs: from 8 s (4 atoms, 175 k-points) to 62 s (4 atoms, 3,510 k-points) on 4 vCPUs (AMD EPYC), summing to 6.8 min.", "HSE06 single point with band energies (4 atoms, 6×6×6 k-mesh, bands at 2 k-points): 11 s on 16 vCPUs (AMD EPYC).", "r²SCAN single point with band energies, 2 runs (4 atoms, bands at 1 k-point): 6 s (6×6×6 k-mesh) and 6 s (5×5×5 k-mesh) on 4 vCPUs (AMD EPYC).", "HSE06 single point, 6 runs (cell with vacuum): from 30 s (16 atoms, 25 k-points) to 3.4 min (40 atoms, 16 k-points) on 16 vCPUs (AMD EPYC), summing to 10 min.", "Together these used 13 vCPU-hours.", "These runs were for 6 cuts of its faces together."]}}